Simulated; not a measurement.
{"formula": "Co3Rh", "space_group": "P6_3/mmc", "property": "plasma frequency and Fermi velocity", "method": {"name": "r²SCAN", "program": "The DFT code and BoltzTraP2 26.3.1", "known_error": "In our tests on 28 metals, its plasma frequencies missed the measured ones by 13% in the median and were mostly too high, most of all in the magnets Fe and FeSn, at 1.7 and 2.6 times the measured."}, "notes": ["BoltzTraP2 interpolated the bands from 8019 irreducible k-points. The sums over the Fermi surface are at 300 K, without spin–orbit coupling. The plasma frequency is Drude's, unscreened. All electrons are taken to have one mean free path λ, which isn't calculated. Correlations that make electrons heavier are left out.", "These are the figures of the magnetic order that is given, and can change much with that order.", "The remaining notes are on the crystal's structure and ground state.", "r²SCAN puts the magnetic metals Cr, Fe and Co too low in energy beside many of their compounds, so one that has been made can seem unstable, most of all where that element is among its competing phases.", "r²SCAN can give a metal moments that are too large, or that the real one lacks, and can choose the wrong order."], "caution": "The crystal's structure or ground state is in some doubt; see the notes after the results.", "structure": {"cell": {"a": 5.128, "c": 4.087}, "sites": [["Co", "6h", 0.8391, 0.6782, 0.25], ["Rh", "2c", "1/3", "2/3", 0.25]], "relaxed_in": "r²SCAN", "starting_structure": "a calculated one from the Open Quantum Materials Database"}, "values": {"plasma_frequency_eV": 5.6, "rms_fermi_velocity_1e5_m_per_s": 4.51, "resistivity_times_mean_free_path_1e-16_ohm_m2": 8.57, "lowest_plasma_frequency_eV": 5.36, "highest_plasma_frequency_eV": 6.03, "resistivity_times_mean_free_path_along_best_axis_1e-16_ohm_m2": 5.99, "resistivity_times_mean_free_path_along_worst_axis_1e-16_ohm_m2": 10.9, "spin_polarisation_of_current_percent": 34}, "ground_state": {"method": "r²SCAN", "program": "dft", "energy_above_hull_meV_per_atom": 19, "magnetic_order": "ferromagnetic"}, "notes_on_the_results": {"notes": ["The plasma frequency is 5.36 eV in the ab plane and 6.03 along c, with a root mean square of 5.60.", "The resistivity times λ is 10.9 × 10⁻¹⁶ Ω m² in the ab plane and 5.99 along c, with a harmonic mean of 8.57.", "The mean plasma frequency is 4.58 eV for the majority spin and 3.22 eV for the minority spin, which add in squares. In these sums the two spins have 0.13 and 0.56 states per eV and atom, with root-mean-square velocities of 8.62 and 2.87 × 10⁵ m/s. With one relaxation time, the current's spin polarisation is 34%, in favour of the majority spin.", "The remaining notes are on the crystal's structure and ground state.", "The ground state leaves out spin–orbit coupling, which is strong on Rh, and can change or remove the moments, and with them the order and any gap."]}, "run_times": {"this_property": ["r²SCAN single point with band energies, 36 runs (8 atoms, 1,200 k-points, spin-polarised): from 12 s (bands at 84 k-points) to 50 s (bands at 446 k-points) on 16 vCPUs, summing to 11 min.", "BoltzTraP2, band interpolation and Boltzmann transport, 5 runs (8 atoms, 19 bands): from 24 s (189 irreducible k-points) to 2.2 min (2,921 irreducible k-points) on 4 vCPUs (AMD EPYC), summing to 4.6 min.", "BoltzTraP2, band interpolation and Boltzmann transport (8 atoms, 19 bands, 8,019 irreducible k-points): 7.5 min on 32 vCPUs (Intel Xeon).", "Together these used 7.3 vCPU-hours."]}}